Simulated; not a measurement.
{"series": "The ions of V(O)X3, in the gas", "what_changes": "the ligand X", "about": "These values are gathered from the members' own records, and the series may have further members that aren't given here. A pair of members is compared in the methods that have both. The methods disagree on it if two put it in opposite orders, each by more than any stated margin, and it's otherwise too close to tell if one is within that margin. Signs are counted likewise. A percentage is null where the mean size is within the margin. Agreement between methods doesn't show that they're right.", "quantities": [{"quantity": "the vertical ionisation energy, in eV", "methods_and_checks": ["Single points in PySCF, in a triple-zeta basis with diffuse functions (quadruple zeta for CCSD(T)), on ωB97X-D3(BJ) structures, with a shared spin–orbit shift and, unless the value is vertical, zero-point energy. A member may never have been made. The check that follows covers only the members that are marked as within it. On 24 measured vertical ionisation energies of transition metals' compounds (d⁰ and d¹⁰ halides and oxides, metallocenes and two carbonyls), ωB97M-V is off by a mean of 0.22 eV (2.3%), which passes the limit of 5% that was set beforehand, as do its trends."], "members": [{"member": "V(O)H3 (X = H)", "note": "In the reference determinant of CCSD(T), V(O)H3⁺ at the neutral's structure is a mixture of spins (⟨S²⟩ is 0.98, against 0.75 for a pure doublet), which makes CCSD(T) and B2GP-PLYP-D3(BJ) less sure.", "ωB97M-V": 12.0, "PBE0-D3(BJ)": 11.78, "r²SCAN-D4": 11.71, "B2GP-PLYP-D3(BJ)": 12.08, "CCSD(T)": 11.75}, {"member": "V(O)Me3 (X = Me)", "note": "In the reference determinant of B2GP-PLYP-D3(BJ), V(O)Me3⁺ at the neutral's structure is a mixture of spins (⟨S²⟩ is 0.98, against 0.75 for a pure doublet), which makes B2GP-PLYP-D3(BJ) less sure.", "ωB97M-V": 10.27, "PBE0-D3(BJ)": 10.01, "r²SCAN-D4": 9.83, "B2GP-PLYP-D3(BJ)": 10.32, "CCSD(T)": 10.15}, {"member": "V(O)Et3 (X = Et)", "note": "In the reference determinant of B2GP-PLYP-D3(BJ), V(O)Et3⁺ at the neutral's structure is a mixture of spins (⟨S²⟩ is 1.08, against 0.75 for a pure doublet), which makes B2GP-PLYP-D3(BJ) less sure.", "ωB97M-V": 9.35, "PBE0-D3(BJ)": 9.06, "r²SCAN-D4": 8.87, "B2GP-PLYP-D3(BJ)": 9.54}, {"member": "VOF3 (X = F)", "ωB97M-V": 13.95, "PBE0-D3(BJ)": 13.77, "r²SCAN-D4": 13.49, "B2GP-PLYP-D3(BJ)": 14.45, "CCSD(T)": 14.29}, {"member": "VOCl3 (X = Cl)", "note": "In the reference determinant of B2GP-PLYP-D3(BJ), VOCl3⁺ at the neutral's structure is a mixture of spins (⟨S²⟩ is 1.00, against 0.75 for a pure doublet), which makes B2GP-PLYP-D3(BJ) less sure.", "ωB97M-V": 11.88, "PBE0-D3(BJ)": 11.6, "r²SCAN-D4": 11.45, "B2GP-PLYP-D3(BJ)": 11.81, "CCSD(T)": 11.83}, {"member": "VOBr3 (X = Br)", "note": "In the reference determinant of CCSD(T), VOBr3⁺ at the neutral's structure is a mixture of spins (⟨S²⟩ is 0.91, against 0.75 for a pure doublet), which makes CCSD(T) and B2GP-PLYP-D3(BJ) less sure.", "ωB97M-V": 10.71, "PBE0-D3(BJ)": 10.49, "r²SCAN-D4": 10.41, "B2GP-PLYP-D3(BJ)": 10.77, "CCSD(T)": 10.7}, {"member": "VO(NH2)3 (X = NH2, amido)", "note": "In the reference determinant of CCSD(T), VO(NH2)3⁺ at the neutral's structure is a mixture of spins (⟨S²⟩ is 1.05, against 0.75 for a pure doublet), which makes CCSD(T) and B2GP-PLYP-D3(BJ) less sure.", "ωB97M-V": 8.93, "PBE0-D3(BJ)": 8.66, "r²SCAN-D4": 8.5, "B2GP-PLYP-D3(BJ)": 9.18, "CCSD(T)": 8.88}, {"member": "VO(OH)3 (X = OH, hydroxo)", "note": "In the reference determinant of CCSD(T), VO(OH)3⁺ at the neutral's structure is a mixture of spins (⟨S²⟩ is 0.92, against 0.75 for a pure doublet), which makes CCSD(T) and B2GP-PLYP-D3(BJ) less sure.", "ωB97M-V": 11.55, "PBE0-D3(BJ)": 11.22, "r²SCAN-D4": 10.96, "B2GP-PLYP-D3(BJ)": 11.62, "CCSD(T)": 11.48}, {"member": "VO(OMe)3 (X = OMe, methoxo)", "note": "In the reference determinant of B2GP-PLYP-D3(BJ), VO(OMe)3⁺ at the neutral's structure is a mixture of spins (⟨S²⟩ is 1.07, against 0.75 for a pure doublet), which makes B2GP-PLYP-D3(BJ) less sure.", "ωB97M-V": 10.0, "PBE0-D3(BJ)": 9.56, "r²SCAN-D4": 9.22, "B2GP-PLYP-D3(BJ)": 10.07}, {"member": "VO(OEt)3 (X = OEt, ethoxo)", "note": "In the reference determinant of B2GP-PLYP-D3(BJ), VO(OEt)3⁺ at the neutral's structure is a mixture of spins (⟨S²⟩ is 1.00, against 0.75 for a pure doublet), which makes B2GP-PLYP-D3(BJ) less sure.", "ωB97M-V": 9.83, "PBE0-D3(BJ)": 9.37, "r²SCAN-D4": 9.02, "B2GP-PLYP-D3(BJ)": 9.95}, {"member": "VO(OiPr)3 (X = OiPr, isopropoxo)", "note": "In the reference determinant of B2GP-PLYP-D3(BJ), VO(OiPr)3⁺ at the neutral's structure is a mixture of spins (⟨S²⟩ is 1.05, against 0.75 for a pure doublet), which makes B2GP-PLYP-D3(BJ) less sure.", "ωB97M-V": 9.6, "PBE0-D3(BJ)": 9.12, "r²SCAN-D4": 8.76, "B2GP-PLYP-D3(BJ)": 9.57}], "agreement": {"margin": 0.05, "all methods": {"on_each_member's_sign": {"agree": 11, "disagree": 0}, "on_each_pair's_order": {"agree": 53, "disagree": 2}}, "PBE0-D3(BJ) against ωB97M-V": {"on_each_member's_sign": {"agree": 11, "disagree": 0}, "on_each_pair's_order": {"agree": 55, "disagree": 0}, "mean_difference": -0.312, "mean_absolute_difference_as_percent_of_the_mean_size": 2.9, "mean_absolute_difference_in_changes_between_members_as_percent_of_their_mean_size": 7.0}, "r²SCAN-D4 against ωB97M-V": {"on_each_member's_sign": {"agree": 11, "disagree": 0}, "on_each_pair's_order": {"agree": 54, "disagree": 1}, "mean_difference": -0.532, "mean_absolute_difference_as_percent_of_the_mean_size": 5.0, "mean_absolute_difference_in_changes_between_members_as_percent_of_their_mean_size": 13.3}, "B2GP-PLYP-D3(BJ) against ωB97M-V": {"on_each_member's_sign": {"agree": 11, "disagree": 0}, "on_each_pair's_order": {"agree": 54, "disagree": 0, "too_close_to_tell": 1}, "mean_difference": 0.117, "mean_absolute_difference_as_percent_of_the_mean_size": 1.3, "mean_absolute_difference_in_changes_between_members_as_percent_of_their_mean_size": 9.7}, "CCSD(T) against ωB97M-V": {"on_each_member's_sign": {"agree": 7, "disagree": 0}, "on_each_pair's_order": {"agree": 20, "disagree": 1}, "mean_difference": -0.03, "mean_absolute_difference_as_percent_of_the_mean_size": 1.1, "mean_absolute_difference_in_changes_between_members_as_percent_of_their_mean_size": 10.2}}}, {"quantity": "the adiabatic ionisation energy, in eV", "methods_and_checks": ["Single points in PySCF, in a triple-zeta basis with diffuse functions (quadruple zeta for CCSD(T)), on ωB97X-D3(BJ) structures, with a shared spin–orbit shift and, unless the value is vertical, zero-point energy. A member may never have been made. Each ion has the lowest form that any start reached. Other isomers weren't searched for, and may lie lower. The check that follows covers only the members that are marked as within it. On 23 measured adiabatic ionisation energies of transition metals' compounds (small oxides, carbonyls, Cp compounds and three monofluorides), ωB97M-V is off by a mean of 0.22 eV (2.9%), which passes the limit of 5% that was set beforehand, as do its trends."], "members": [{"member": "V(O)H3 (X = H)", "note": "V(O)H3⁺ has 1 stretched or broken V–H bond (2.60 Å), 1 new O–H contact at a bonding distance (0.96 Å) and 1 new H–H contact at a bonding distance (0.77 Å). So this value isn't comparable with an intact ion's. ωB97M-V is 0.76 eV from CCSD(T) for this value, so the main value is unsure. CCSD(T) is unsure, since its triples move it by 1.20 eV for this value. Its own record has more doubts.", "ωB97M-V": 7.06, "PBE0-D3(BJ)": 7.06, "r²SCAN-D4": 7.82, "B2GP-PLYP-D3(BJ)": 7.94, "CCSD(T)": 7.82}, {"member": "V(O)Me3 (X = Me)", "note": "V(O)Me3⁺ has 2 new V–H contacts at a bonding distance (1.96, 2.10 Å) and 1 new C–C contact at a bonding distance (1.54 Å). So this value isn't comparable with an intact ion's.", "ωB97M-V": 7.36, "PBE0-D3(BJ)": 7.35, "r²SCAN-D4": 7.73, "B2GP-PLYP-D3(BJ)": 7.69, "CCSD(T)": 7.63}, {"member": "V(O)Et3 (X = Et)", "note": "V(O)Et3⁺ has 2 new V–C contacts at a bonding distance (2.33, 2.38 Å), 2 new V–H contacts at a bonding distance (1.92, 2.05 Å) and 1 new C–C contact at a bonding distance (1.54 Å). So this value isn't comparable with an intact ion's.", "ωB97M-V": 6.22, "PBE0-D3(BJ)": 6.26, "r²SCAN-D4": 6.61, "B2GP-PLYP-D3(BJ)": 6.62}, {"member": "VOF3 (X = F)", "ωB97M-V": 13.01, "PBE0-D3(BJ)": 12.87, "r²SCAN-D4": 12.67, "B2GP-PLYP-D3(BJ)": 13.46, "CCSD(T)": 13.33}, {"member": "VOCl3 (X = Cl)", "ωB97M-V": 11.55, "PBE0-D3(BJ)": 11.42, "r²SCAN-D4": 11.4, "B2GP-PLYP-D3(BJ)": 11.5, "CCSD(T)": 11.61}, {"member": "VOBr3 (X = Br)", "ωB97M-V": 10.56, "PBE0-D3(BJ)": 10.45, "r²SCAN-D4": 10.47, "B2GP-PLYP-D3(BJ)": 10.53, "CCSD(T)": 10.63}, {"member": "VO(NH2)3 (X = NH2, amido)", "note": "In the reference determinant of CCSD(T), VO(NH2)3⁺ is a mixture of spins (⟨S²⟩ is 0.92, against 0.75 for a pure doublet), which makes CCSD(T) and B2GP-PLYP-D3(BJ) less sure.", "ωB97M-V": 8.52, "PBE0-D3(BJ)": 8.34, "r²SCAN-D4": 8.23, "B2GP-PLYP-D3(BJ)": 8.65, "CCSD(T)": 8.49}, {"member": "VO(OH)3 (X = OH, hydroxo)", "ωB97M-V": 11.05, "PBE0-D3(BJ)": 10.96, "r²SCAN-D4": 10.91, "B2GP-PLYP-D3(BJ)": 11.13, "CCSD(T)": 11.08}, {"member": "VO(OMe)3 (X = OMe, methoxo)", "ωB97M-V": 9.51, "PBE0-D3(BJ)": 9.35, "r²SCAN-D4": 9.21, "B2GP-PLYP-D3(BJ)": 9.43}, {"member": "VO(OEt)3 (X = OEt, ethoxo)", "ωB97M-V": 9.21, "PBE0-D3(BJ)": 9.05, "r²SCAN-D4": 8.93, "B2GP-PLYP-D3(BJ)": 9.17}, {"member": "VO(OiPr)3 (X = OiPr, isopropoxo)", "ωB97M-V": 9.05, "PBE0-D3(BJ)": 8.88, "r²SCAN-D4": 8.75, "B2GP-PLYP-D3(BJ)": 8.97}], "agreement": {"margin": 0.05, "all methods": {"on_each_member's_sign": {"agree": 11, "disagree": 0}, "on_each_pair's_order": {"agree": 54, "disagree": 1}}, "PBE0-D3(BJ) against ωB97M-V": {"on_each_member's_sign": {"agree": 11, "disagree": 0}, "on_each_pair's_order": {"agree": 55, "disagree": 0}, "mean_difference": -0.101, "mean_absolute_difference_as_percent_of_the_mean_size": 1.2, "mean_absolute_difference_in_changes_between_members_as_percent_of_their_mean_size": 3.6}, "r²SCAN-D4 against ωB97M-V": {"on_each_member's_sign": {"agree": 11, "disagree": 0}, "on_each_pair's_order": {"agree": 54, "disagree": 1}, "mean_difference": -0.0336, "mean_absolute_difference_as_percent_of_the_mean_size": 3.3, "mean_absolute_difference_in_changes_between_members_as_percent_of_their_mean_size": 16.0}, "B2GP-PLYP-D3(BJ) against ωB97M-V": {"on_each_member's_sign": {"agree": 11, "disagree": 0}, "on_each_pair's_order": {"agree": 54, "disagree": 1}, "mean_difference": 0.181, "mean_absolute_difference_as_percent_of_the_mean_size": 2.5, "mean_absolute_difference_in_changes_between_members_as_percent_of_their_mean_size": 13.6}, "CCSD(T) against ωB97M-V": {"on_each_member's_sign": {"agree": 7, "disagree": 0}, "on_each_pair's_order": {"agree": 20, "disagree": 1}, "mean_difference": 0.211, "mean_absolute_difference_as_percent_of_the_mean_size": 2.2, "mean_absolute_difference_in_changes_between_members_as_percent_of_their_mean_size": 11.0}}}, {"quantity": "the adiabatic electron affinity, in eV", "methods_and_checks": ["Single points in PySCF, in a triple-zeta basis with diffuse functions (quadruple zeta for CCSD(T)), on ωB97X-D3(BJ) structures, with a shared spin–orbit shift and, unless the value is vertical, zero-point energy. A member may never have been made. Each ion has the lowest form that any start reached. Other isomers weren't searched for, and may lie lower. The check that follows covers only the members that are marked as within it. On 36 measured adiabatic electron affinities of transition metals' compounds (mostly oxides and carbonyls, with only two halides), ωB97M-V is off by a mean of 0.20 eV (9.8%), which passes the limit of 12% that was set beforehand, as do its trends."], "members": [{"member": "V(O)H3 (X = H)", "ωB97M-V": 2.45, "PBE0-D3(BJ)": 2.38, "r²SCAN-D4": 2.14, "B2GP-PLYP-D3(BJ)": 1.95, "CCSD(T)": 2.21}, {"member": "V(O)Me3 (X = Me)", "ωB97M-V": 1.65, "PBE0-D3(BJ)": 1.49, "r²SCAN-D4": 1.18, "B2GP-PLYP-D3(BJ)": 1.11, "CCSD(T)": 1.4}, {"member": "V(O)Et3 (X = Et)", "ωB97M-V": 1.59, "PBE0-D3(BJ)": 1.41, "r²SCAN-D4": 1.11, "B2GP-PLYP-D3(BJ)": 0.99}, {"member": "VOF3 (X = F)", "note": "CCSD(T) is unsure, since its triples move it by 0.72 eV for this value.", "ωB97M-V": 2.95, "PBE0-D3(BJ)": 2.74, "r²SCAN-D4": 2.25, "B2GP-PLYP-D3(BJ)": 2.34, "CCSD(T)": 2.62}, {"member": "VOCl3 (X = Cl)", "note": "ωB97M-V is 0.47 eV from CCSD(T) for this value, so the main value is unsure. CCSD(T) is unsure, since its triples move it by 0.78 eV for this value.", "ωB97M-V": 3.8, "PBE0-D3(BJ)": 3.53, "r²SCAN-D4": 3.1, "B2GP-PLYP-D3(BJ)": 2.92, "CCSD(T)": 3.33}, {"member": "VOBr3 (X = Br)", "note": "ωB97M-V is 0.53 eV from CCSD(T) for this value, so the main value is unsure. CCSD(T) is unsure, since its triples move it by 0.83 eV for this value.", "ωB97M-V": 3.91, "PBE0-D3(BJ)": 3.61, "r²SCAN-D4": 3.17, "B2GP-PLYP-D3(BJ)": 2.85, "CCSD(T)": 3.39}, {"member": "VO(NH2)3 (X = NH2, amido)", "note": "ωB97M-V is 0.36 eV from CCSD(T) for this value, so the main value is unsure. CCSD(T) is unsure, since its triples move it by 0.63 eV for this value.", "ωB97M-V": 1.23, "PBE0-D3(BJ)": 1.03, "r²SCAN-D4": 0.69, "B2GP-PLYP-D3(BJ)": 0.55, "CCSD(T)": 0.88}, {"member": "VO(OH)3 (X = OH, hydroxo)", "note": "ωB97M-V is 0.37 eV from CCSD(T) for this value, so the main value is unsure. CCSD(T) is unsure, since its triples move it by 0.69 eV for this value.", "ωB97M-V": 1.69, "PBE0-D3(BJ)": 1.49, "r²SCAN-D4": 1.08, "B2GP-PLYP-D3(BJ)": 1.04, "CCSD(T)": 1.32}, {"member": "VO(OMe)3 (X = OMe, methoxo)", "ωB97M-V": 1.62, "PBE0-D3(BJ)": 1.4, "r²SCAN-D4": 1.0, "B2GP-PLYP-D3(BJ)": 0.81}, {"member": "VO(OEt)3 (X = OEt, ethoxo)", "ωB97M-V": 1.64, "PBE0-D3(BJ)": 1.41, "r²SCAN-D4": 1.01, "B2GP-PLYP-D3(BJ)": 0.84}, {"member": "VO(OiPr)3 (X = OiPr, isopropoxo)", "ωB97M-V": 1.69, "PBE0-D3(BJ)": 1.45, "r²SCAN-D4": 1.06, "B2GP-PLYP-D3(BJ)": 0.87}], "agreement": {"margin": 0.05, "all methods": {"on_each_member's_sign": {"agree": 11, "disagree": 0}, "on_each_pair's_order": {"agree": 41, "disagree": 2, "too_close_to_tell": 12}}, "PBE0-D3(BJ) against ωB97M-V": {"on_each_member's_sign": {"agree": 11, "disagree": 0}, "on_each_pair's_order": {"agree": 43, "disagree": 0, "too_close_to_tell": 12}, "mean_difference": -0.207, "mean_absolute_difference_as_percent_of_the_mean_size": 9.4, "mean_absolute_difference_in_changes_between_members_as_percent_of_their_mean_size": 6.6}, "r²SCAN-D4 against ωB97M-V": {"on_each_member's_sign": {"agree": 11, "disagree": 0}, "on_each_pair's_order": {"agree": 43, "disagree": 0, "too_close_to_tell": 12}, "mean_difference": -0.585, "mean_absolute_difference_as_percent_of_the_mean_size": 26.5, "mean_absolute_difference_in_changes_between_members_as_percent_of_their_mean_size": 14.1}, "B2GP-PLYP-D3(BJ) against ωB97M-V": {"on_each_member's_sign": {"agree": 11, "disagree": 0}, "on_each_pair's_order": {"agree": 42, "disagree": 2, "too_close_to_tell": 11}, "mean_difference": -0.723, "mean_absolute_difference_as_percent_of_the_mean_size": 32.8, "mean_absolute_difference_in_changes_between_members_as_percent_of_their_mean_size": 19.3}, "CCSD(T) against ωB97M-V": {"on_each_member's_sign": {"agree": 7, "disagree": 0}, "on_each_pair's_order": {"agree": 20, "disagree": 0, "too_close_to_tell": 1}, "mean_difference": -0.361, "mean_absolute_difference_as_percent_of_the_mean_size": 14.3, "mean_absolute_difference_in_changes_between_members_as_percent_of_their_mean_size": 9.7}}}, {"quantity": "the peak of the total cross section for ionisation by electrons, in Å²", "methods_and_checks": ["The binary-encounter-Bethe (BEB) model, on PySCF's Hartree–Fock orbitals with its threshold moved to DFT's ionisation energy, or on G₀W₀'s levels from ωB97X-D3(BJ). Both have core potentials beyond Ne. On 1 measured peak cross section of a transition metal's compound, BEB on Hartree–Fock's levels is off by 0.30 Å² (2.0%), but that is too few to judge."], "members": [{"member": "V(O)H3 (X = H)", "BEB on Hartree–Fock's levels": 5.98, "BEB on G₀W₀'s levels": 6.43}, {"member": "V(O)Me3 (X = Me)", "BEB on Hartree–Fock's levels": 13.6, "BEB on G₀W₀'s levels": 15.3}, {"member": "V(O)Et3 (X = Et)", "BEB on Hartree–Fock's levels": 21.2, "BEB on G₀W₀'s levels": 24.1}, {"member": "VOF3 (X = F)", "BEB on Hartree–Fock's levels": 6.65, "BEB on G₀W₀'s levels": 7.94}, {"member": "VOCl3 (X = Cl)", "BEB on Hartree–Fock's levels": 12.4, "BEB on G₀W₀'s levels": 14.3}, {"member": "VOBr3 (X = Br)", "BEB on Hartree–Fock's levels": 14.7, "BEB on G₀W₀'s levels": 16.9}, {"member": "VO(NH2)3 (X = NH2, amido)", "BEB on Hartree–Fock's levels": 12.1, "BEB on G₀W₀'s levels": 14.2}, {"member": "VO(OH)3 (X = OH, hydroxo)", "BEB on Hartree–Fock's levels": 9.18, "BEB on G₀W₀'s levels": 11.1}, {"member": "VO(OMe)3 (X = OMe, methoxo)", "BEB on Hartree–Fock's levels": 16.5, "BEB on G₀W₀'s levels": 19.6}, {"member": "VO(OEt)3 (X = OEt, ethoxo)", "BEB on Hartree–Fock's levels": 23.7, "BEB on G₀W₀'s levels": 27.9}, {"member": "VO(OiPr)3 (X = OiPr, isopropoxo)", "BEB on Hartree–Fock's levels": 31.1, "BEB on G₀W₀'s levels": 36.6}], "agreement": {"BEB on G₀W₀'s levels against BEB on Hartree–Fock's levels": {"on_each_member's_sign": {"agree": 11, "disagree": 0}, "on_each_pair's_order": {"agree": 55, "disagree": 0}, "mean_difference": 2.48, "mean_absolute_difference_as_percent_of_the_mean_size": 16.3, "mean_absolute_difference_in_changes_between_members_as_percent_of_their_mean_size": 18.0}}}, {"quantity": "the mean static electronic polarisability, in Å³", "methods_and_checks": ["ωB97M-V without its VV10 term, in PySCF, with all electrons in x2c-TZVPPall and diffuse functions. The polarisability is the electronic part alone, from the dipole in small static fields. The check that follows covers only the members that are marked as within it. On 16 measured polarisabilities (of hydrides, halides, three metallocenes and OsO4), ωB97M-V is off by a mean of 0.31 Å³ (3.6%), which passes the limit of 6% that was set beforehand, as do its trends."], "members": [{"member": "V(O)H3 (X = H)", "ωB97M-V": 6.48}, {"member": "V(O)Me3 (X = Me)", "ωB97M-V": 12.4}, {"member": "V(O)Et3 (X = Et)", "ωB97M-V": 17.9}, {"member": "VOF3 (X = F)", "ωB97M-V": 5.27}, {"member": "VOCl3 (X = Cl)", "ωB97M-V": 12.1}, {"member": "VOBr3 (X = Br)", "ωB97M-V": 15.6}, {"member": "VO(NH2)3 (X = NH2, amido)", "ωB97M-V": 10.4}, {"member": "VO(OH)3 (X = OH, hydroxo)", "ωB97M-V": 7.58}, {"member": "VO(OMe)3 (X = OMe, methoxo)", "ωB97M-V": 13.9}, {"member": "VO(OEt)3 (X = OEt, ethoxo)", "ωB97M-V": 19.3}, {"member": "VO(OiPr)3 (X = OiPr, isopropoxo)", "ωB97M-V": 24.4}]}]}